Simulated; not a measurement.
{"formula": "CsRbPuO3", "space_group": "C2/c", "property": "orbital make-up of the electronic states", "method": {"name": "r²SCAN+U (U = 1 eV on Pu), with Löwdin's projections of the states", "program": "dft", "known_error": "We haven't tested it with a U on an f shell, and without a U another choice of orbitals often changes a share by 10 to 60% of itself, and typically moves a centre by 0.1 eV, or by 0.3 for an early metal's d and 0.7 for a metal's p."}, "notes": ["The DFT code projects the states on free atoms' orbitals, made orthogonal by Löwdin's method, and our own script averages over energy, so counts and shares are approximate.", "A shell's centre is the mean energy of the middle 80% of its filled states, over all its element's atoms, and its marks are the means around their 10% and 90% points. Its count includes its share of the bonds, so a formally empty shell has one too.", "What a shell has below the lowest energy that is counted, as in the 2s bands of N, O and F, is left out, so its count can be short.", "Energies are from the valence-band top, and states are counted down to −12 eV, or −17 for Cs 5p and Rb 4p. A shell may have gaps between its marks, so its centre is a mean and needn't be a level. Weight in a distant band can pull a mark far out, and the centre too.", "The U lowers the filled states of the shell that it acts on and raises the empty ones, so these figures depend on its size.", "In reality the 5f states of Pu are much changed by spin–orbit coupling and by correlation, which are left out, so their figures are only a rough guide.", "The shares of the highest filled and the lowest empty state are means over any states that are degenerate with them. Those within 0.3 eV can differ, since a flatter band nearby can outweigh that state.", "The rest of the states lies in shells that aren't named, such as most elements' outer s, or in no orbital, as between the atoms. Most metals' empty p shells aren't projected on, so their neighbours' counts and shares take in part of that weight.", "The empty d shell of Cs isn't projected on, so the other atoms' shares take in part of that weight.", "The d shell of Pu is wide enough to take in part of the neighbours' states, so its weight in the filled states can be too high.", "These states are calculated without spin–orbit coupling, which would split Cs 5p and Rb 4p.", "The remaining notes are on the crystal's structure and ground state.", "r²SCAN+U can choose the wrong magnetic order, or give one to a crystal that really has none."], "caution": "The crystal's structure or ground state is in some doubt; see the notes after the results.", "structure": {"cell": {"a": 6.968, "b": 13.938, "c": 6.14, "beta": 100.84}, "sites": [["Cs", "4e", 0, 0.09, 0.25], ["Rb", "4e", 0, 0.726, 0.25], ["Pu", "4e", 0, 0.442, 0.25], ["O", "4e", 0, 0.2939, 0.25], ["O", "8f", 0.1802, 0.4625, 0.9863]], "relaxed_in": "r²SCAN+U (U = 1 eV on Pu)", "starting_structure": "a calculated one from the Alexandria database"}, "values": {"filled_shells": {"Cs 5p": {"electrons_per_atom": 5.9, "centre_eV": -8.33, "lower_mark_eV": -8.7, "upper_mark_eV": -7.7}, "Rb 4p": {"electrons_per_atom": 6.0, "centre_eV": -11.65, "lower_mark_eV": -11.7, "upper_mark_eV": -11.5}, "Pu 6d": {"electrons_per_atom": 1.6, "centre_eV": -3.02, "lower_mark_eV": -5.0, "upper_mark_eV": -1.5}, "Pu 5f": {"electrons_per_atom": 4.8, "centre_eV": -1.37, "lower_mark_eV": -3.1, "upper_mark_eV": -0.3}, "O 2p": {"electrons_per_atom": 4.9, "centre_eV": -2.4, "lower_mark_eV": -3.6, "upper_mark_eV": -1.1}}, "shares_within_0.3_eV_of_the_valence_band_top_percent": {"Pu 5f": 57, "O 2p": 36, "Pu 6d": 2, "the rest": 5}, "shares_within_0.3_eV_of_the_conduction_band_bottom_percent": {"Pu 5f": 87, "O 2p": 5, "Pu 6d": 4, "the rest": 4}, "shares_of_the_highest_filled_state_percent": {"Pu 5f": 55, "O 2p": 41, "Pu 6d": 1, "the rest": 3}, "shares_of_the_lowest_empty_state_percent": {"Pu 5f": 91, "O 2p": 4, "the rest": 5}, "other_spins_edge_below_the_valence_band_top_eV": 1.0, "other_spins_edge_above_the_conduction_band_bottom_eV": 0.37, "top_and_bottom_have_opposite_spins": false}, "ground_state": {"method": "r²SCAN+U", "program": "dft", "energy_above_hull_meV_per_atom": 78, "magnetic_order": "ferromagnetic", "kind_of_order_is_decided_in_this_method": false}, "notes_on_the_results": {"notes": ["The highest energy at which Cs 5p holds most of the states is −7.99 eV, and the next band begins 4.00 eV above that. The highest energy at which Rb 4p holds most of the states is −11.44 eV, and the next band begins 2.65 eV above that.", "The remaining notes are on the crystal's structure and ground state.", "The ground state's moments on plutonium are the spins alone, without the orbital moments that spin–orbit coupling brings. The real moments on plutonium, and their order, may be quite different, or they may vanish.", "The magnetic order is undecided, since the lowest states are too close to rank with confidence.", "The electrons with a U may settle in several states, and this is the lowest that a search found in this cell."]}, "run_times": {"this_property": ["r²SCAN+U single point with density of states (12 atoms, 4×4×4 k-mesh, 9×9×9 k-mesh for the density of states, spin-polarised): 56 s on 16 vCPUs (AMD EPYC)."]}}